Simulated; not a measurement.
{"material": "amorphous In₀.₆Si₀.₄O₁.₄₆N₀.₁₆ on 4H-SiC", "family": "amorphous insulators on GaN and silicon carbide", "design": {"channel": "4H-SiC", "host": "In", "guest": "Si", "share": 0.4, "nitrogen": 0.1}, "what": "one cell of amorphous In₀.₆Si₀.₄O₁.₄₆N₀.₁₆", "formula": "In27N7O66Si18", "method": "Quenched from the melt with the learned potential PET-MAD, which also gave the vibrations, and relaxed with its cell in r²SCAN (our DFT code). The gap with vibrations is from one snapshot, so its difference from the gap at rest is noisy. A gap is at Γ. It passes over one filled level for every 20 anions, and up to as many empty ones that are spread over fewer than ten atoms. The optical permittivity is from r²SCAN in VASP.", "check_against_measurements": {"summary": "Barriers for holes were compared with 18 photoemission values from three groups, mostly of simple oxides on GaN. A change of insulator within one group's values was 0.63 eV off, against 1.03 eV for predicting no change, but among the metal oxides alone it was hardly better than predicting no change. Barriers for electrons failed the same check (1.6 eV off, no better than no change), and oxynitrides, the interface's own dipole and the other properties are unchecked.", "properties": {"barrier for holes": {"bar": "missed, with an error in a change of 0.63 eV, where 0.5 was allowed and predicting no change gives 1.03", "least_change_taken_as_resolved": "0.65 eV"}}, "failed": {"barrier for electrons": "an error in a change of 1.63 eV, against a bar of 0.50 and 1.60 for predicting no change"}}, "caveats": ["By our own rule, a cell is partly crystallised if its cations' strongest Bragg peak is over half a perfect crystal's. Glassy ones have 0.15 to 0.4 of it, and some lie between.", "The hybrid's gaps of these glasses can miss those of real films by about 2 eV either way. Silica's is 9.9 eV against a measured 8.9 (Afanas'ev and Stesmans, 2000), and MgO's barriers on GaN are 2.3 eV for holes and 0.1 for electrons, against a measured 1.2 and 2.8 (Supardan and colleagues, 2019)."], "caution": "Some of these results are doubtful; see the notes after them.", "quench_ps": 14.1, "partly_crystallised": false, "density_g_cm3": 4.97, "optical_permittivity_zz": 3.55, "gap_ev": {"r2scan": 1.997, "hse06": 2.917, "dielectric_dependent_pbe0": 3.928, "dielectric_dependent_pbe0_with_vibrations": 3.733}, "cations": {"In": {"anions_around": 5.296, "median_bond_angstrom": 2.17}, "Si": {"anions_around": 4.0, "median_bond_angstrom": 1.634}}, "largest_force_left_ev_angstrom": 0.041, "structure_from_learned_potential": {"lattice_angstrom": [[11.698, 0.0, 0.0], [0.0, 11.698, 0.0], [0.0, 0.0, 11.698]], "sites_fractional": [["O", 0.9548, 0.6974, 0.0053], ["O", 0.1911, 0.5204, 0.4996], ["O", 0.7724, 0.4746, 0.4411], ["O", 0.4041, 0.4848, 0.4256], ["In", 0.5735, 0.7125, 0.8781], ["In", 0.4725, 0.4016, 0.7323], ["In", 0.9367, 0.0084, 0.0779], ["In", 0.6609, 0.8036, 0.383], ["O", 0.7286, 0.3654, 0.0353], ["O", 0.1332, 0.3143, 0.2743], ["O", 0.0443, 0.7525, 0.5682], ["In", 0.6205, 0.2147, 0.9057], ["Si", 0.5742, 0.0657, 0.1225], ["O", 0.5051, 0.208, 0.7661], ["In", 0.4617, 0.7133, 0.6257], ["Si", 0.8515, 0.1724, 0.7326], ["In", 0.7596, 0.7233, 0.6147], ["O", 0.365, 0.0233, 0.7578], ["O", 0.0549, 0.5114, 0.0947], ["In", 0.4032, 0.8594, 0.0529], ["O", 0.9967, 0.1302, 0.2412], ["In", 0.8854, 0.4393, 0.0889], ["O", 0.4386, 0.0312, 0.1299], ["In", 0.1576, 0.3657, 0.0944], ["O", 0.9523, 0.8717, 0.2743], ["O", 0.281, 0.9046, 0.9332], ["In", 0.4219, 0.312, 0.4512], ["Si", 0.6523, 0.4543, 0.9623], ["O", 0.3627, 0.4437, 0.8853], ["O", 0.7993, 0.8956, 0.0342], ["O", 0.0085, 0.388, 0.5794], ["O", 0.5874, 0.1852, 0.1937], ["O", 0.1049, 0.4188, 0.8252], ["In", 0.5903, 0.5032, 0.4322], ["O", 0.4008, 0.1791, 0.3385], ["O", 0.9847, 0.5344, 0.3708], ["O", 0.1829, 0.1037, 0.3535], ["O", 0.4238, 0.6728, 0.9953], ["O", 0.6118, 0.1191, 0.4187], ["In", 0.3895, 0.5883, 0.1717], ["Si", 0.8768, 0.2064, 0.2172], ["Si", 0.2534, 0.2451, 0.6121], ["O", 0.404, 0.7679, 0.1967], ["Si", 0.176, 0.9805, 0.416], ["N", 0.4099, 0.7912, 0.7786], ["O", 0.5876, 0.3364, 0.3506], ["O", 0.7848, 0.2287, 0.6207], ["O", 0.9161, 0.3353, 0.2212], ["Si", 0.4546, 0.1052, 0.6919], ["N", 0.3293, 0.4109, 0.1223], ["Si", 0.1288, 0.1768, 0.2531], ["In", 0.0849, 0.0177, 0.6734], ["Si", 0.4133, 0.393, 0.0042], ["O", 0.8131, 0.5492, 0.2252], ["O", 0.8168, 0.5666, 0.6855], ["O", 0.7059, 0.7719, 0.209], ["O", 0.7807, 0.1964, 0.3185], ["O", 0.8218, 0.6888, 0.415], ["Si", 0.6882, 0.8683, 0.1103], ["In", 0.8039, 0.9347, 0.8499], ["O", 0.1746, 0.6771, 0.9742], ["Si", 0.1016, 0.7482, 0.6923], ["O", 0.2717, 0.6164, 0.307], ["In", 0.9432, 0.8427, 0.4493], ["O", 0.4977, 0.8718, 0.4025], ["O", 0.2029, 0.1736, 0.1346], ["O", 0.0213, 0.3024, 0.9979], ["O", 0.0849, 0.9142, 0.0999], ["O", 0.9125, 0.0574, 0.6839], ["Si", 0.3136, 0.8988, 0.7952], ["O", 0.2944, 0.9627, 0.4873], ["N", 0.6963, 0.594, 0.9649], ["N", 0.1755, 0.8733, 0.3208], ["In", 0.3345, 0.8006, 0.3524], ["In", 0.0903, 0.8411, 0.9243], ["O", 0.2966, 0.3601, 0.6794], ["O", 0.9251, 0.2734, 0.7904], ["In", 0.6673, 0.6102, 0.1454], ["O", 0.4836, 0.5827, 0.7494], ["O", 0.8326, 0.1434, 0.1033], ["N", 0.7331, 0.7789, 0.7906], ["O", 0.4492, 0.2578, 0.9997], ["O", 0.7554, 0.1165, 0.8183], ["In", 0.4496, 0.0376, 0.44], ["In", 0.1463, 0.4708, 0.6673], ["Si", 0.6428, 0.2152, 0.3207], ["In", 0.0834, 0.3999, 0.4175], ["In", 0.7183, 0.0578, 0.5506], ["In", 0.8563, 0.6402, 0.8595], ["O", 0.5496, 0.584, 0.27], ["O", 0.3415, 0.6905, 0.5001], ["O", 0.9005, 0.4663, 0.9062], ["Si", 0.2989, 0.5735, 0.4345], ["In", 0.835, 0.4123, 0.6], ["O", 0.6247, 0.3861, 0.8431], ["O", 0.1919, 0.6399, 0.7168], ["In", 0.3782, 0.2066, 0.1643], ["O", 0.605, 0.6752, 0.5204], ["N", 0.7717, 0.8891, 0.5093], ["O", 0.377, 0.1708, 0.5902], ["O", 0.6508, 0.9741, 0.193], ["O", 0.615, 0.0689, 0.9931], ["In", 0.3193, 0.6277, 0.8579], ["Si", 0.0772, 0.8406, 0.2217], ["O", 0.5426, 0.3851, 0.5703], ["O", 0.0623, 0.9819, 0.4978], ["O", 0.5455, 0.0325, 0.6165], ["Si", 0.992, 0.3638, 0.8764], ["O", 0.5848, 0.8349, 0.0227], ["O", 0.5311, 0.4635, 0.0364], ["Si", 0.8537, 0.5614, 0.36], ["Si", 0.069, 0.6445, 0.0628], ["O", 0.9992, 0.7434, 0.7878], ["O", 0.0932, 0.7091, 0.1828], ["O", 0.9714, 0.9754, 0.9016], ["O", 0.1607, 0.172, 0.6773], ["O", 0.2298, 0.2912, 0.4848], ["N", 0.1755, 0.874, 0.7384]]}, "structure_after_r2scan": {"lattice_angstrom": [[11.472, -0.103, -0.186], [-0.103, 11.842, -0.001], [-0.186, -0.001, 11.71]], "sites_fractional": [["O", 0.9548, 0.6996, 0.001], ["O", 0.1989, 0.5134, 0.5027], ["O", 0.7711, 0.4719, 0.4394], ["O", 0.399, 0.4816, 0.3983], ["In", 0.5758, 0.7135, 0.8778], ["In", 0.4659, 0.3999, 0.7365], ["In", 0.9515, 0.0379, 0.0502], ["In", 0.6494, 0.7783, 0.3743], ["O", 0.7253, 0.3572, 0.027], ["O", 0.14, 0.3125, 0.2818], ["O", 0.0372, 0.7393, 0.5656], ["In", 0.6324, 0.2216, 0.9121], ["Si", 0.5815, 0.0629, 0.1228], ["O", 0.509, 0.2059, 0.7736], ["In", 0.4606, 0.7103, 0.6302], ["Si", 0.8445, 0.1858, 0.7308], ["In", 0.7599, 0.7279, 0.6182], ["O", 0.3705, 0.0189, 0.76], ["O", 0.0537, 0.5184, 0.0985], ["In", 0.411, 0.8542, 0.0505], ["O", 0.9966, 0.131, 0.2345], ["In", 0.8836, 0.4394, 0.0854], ["O", 0.4449, 0.0209, 0.1313], ["In", 0.1581, 0.3744, 0.1092], ["O", 0.946, 0.8717, 0.2688], ["O", 0.2827, 0.9015, 0.9312], ["In", 0.4118, 0.311, 0.4472], ["Si", 0.6497, 0.4557, 0.9631], ["O", 0.3627, 0.4461, 0.8926], ["O", 0.8139, 0.9108, 0.0288], ["O", 0.0078, 0.3906, 0.582], ["O", 0.587, 0.1798, 0.198], ["O", 0.1093, 0.4271, 0.8314], ["In", 0.587, 0.5011, 0.4351], ["O", 0.3996, 0.1716, 0.3409], ["O", 0.9856, 0.529, 0.3664], ["O", 0.1705, 0.1077, 0.3724], ["O", 0.4342, 0.6752, 0.9979], ["O", 0.6219, 0.1146, 0.423], ["In", 0.3848, 0.5946, 0.1803], ["Si", 0.878, 0.2091, 0.2111], ["Si", 0.2511, 0.2352, 0.6168], ["O", 0.3975, 0.7693, 0.1976], ["Si", 0.1712, 0.9802, 0.4228], ["N", 0.4107, 0.7897, 0.7802], ["O", 0.5875, 0.3304, 0.3565], ["O", 0.7714, 0.2638, 0.6422], ["O", 0.9231, 0.336, 0.2166], ["Si", 0.4595, 0.1036, 0.6965], ["N", 0.3292, 0.4284, 0.1288], ["Si", 0.1313, 0.1759, 0.2616], ["In", 0.0647, 0.0115, 0.6804], ["Si", 0.4107, 0.3988, 0.0151], ["O", 0.8055, 0.537, 0.219], ["O", 0.8164, 0.5744, 0.6865], ["O", 0.7192, 0.7752, 0.201], ["O", 0.7852, 0.1983, 0.3131], ["O", 0.8197, 0.6801, 0.3991], ["Si", 0.7055, 0.8746, 0.1071], ["In", 0.7918, 0.939, 0.8487], ["O", 0.1775, 0.6777, 0.9752], ["Si", 0.0997, 0.7437, 0.6898], ["O", 0.2585, 0.6222, 0.3068], ["In", 0.941, 0.827, 0.4384], ["O", 0.4985, 0.8713, 0.4014], ["O", 0.2039, 0.1679, 0.145], ["O", 0.0305, 0.3033, 0.0026], ["O", 0.0774, 0.9214, 0.0899], ["O", 0.8866, 0.0753, 0.6553], ["Si", 0.3145, 0.8962, 0.7934], ["O", 0.2949, 0.9593, 0.4915], ["N", 0.7015, 0.5913, 0.9653], ["N", 0.1732, 0.8859, 0.3152], ["In", 0.328, 0.8033, 0.3528], ["In", 0.0907, 0.8402, 0.9197], ["O", 0.2903, 0.347, 0.6923], ["O", 0.9446, 0.2596, 0.7974], ["In", 0.6656, 0.6183, 0.1413], ["O", 0.4772, 0.5806, 0.7522], ["O", 0.833, 0.1546, 0.0907], ["N", 0.7302, 0.7806, 0.7912], ["O", 0.4406, 0.2643, 0.0123], ["O", 0.7598, 0.121, 0.8223], ["In", 0.4528, 0.0342, 0.4454], ["In", 0.1512, 0.4674, 0.6709], ["Si", 0.6455, 0.2126, 0.326], ["In", 0.0806, 0.3965, 0.4213], ["In", 0.7245, 0.0329, 0.5493], ["In", 0.8562, 0.636, 0.8581], ["O", 0.5618, 0.6101, 0.2832], ["O", 0.3476, 0.6853, 0.4947], ["O", 0.8995, 0.4573, 0.9025], ["Si", 0.2981, 0.5714, 0.4286], ["In", 0.8342, 0.4235, 0.6037], ["O", 0.6169, 0.3914, 0.8438], ["O", 0.1919, 0.6384, 0.717], ["In", 0.3828, 0.1895, 0.1637], ["O", 0.6031, 0.6677, 0.5271], ["N", 0.7699, 0.8704, 0.5022], ["O", 0.3775, 0.1672, 0.595], ["O", 0.6682, 0.9778, 0.1893], ["O", 0.6112, 0.0743, 0.9919], ["In", 0.3198, 0.6251, 0.8622], ["Si", 0.0708, 0.8507, 0.2142], ["O", 0.5236, 0.3931, 0.57], ["O", 0.057, 0.9676, 0.503], ["O", 0.5516, 0.0329, 0.6215], ["Si", 0.9994, 0.3617, 0.8793], ["O", 0.5967, 0.8406, 0.0187], ["O", 0.536, 0.4665, 0.0461], ["Si", 0.8513, 0.5537, 0.3537], ["Si", 0.0708, 0.6489, 0.0626], ["O", 0.9973, 0.7406, 0.7849], ["O", 0.0954, 0.7221, 0.177], ["O", 0.9768, 0.9824, 0.8735], ["O", 0.1548, 0.1588, 0.6729], ["O", 0.228, 0.2892, 0.4917], ["N", 0.1725, 0.8711, 0.7349]]}, "notes_on_the_results": {"known_limit": "Against 12 measured cases on GaN and SiC, ten of this method's conduction edges were within about 0.8 eV, as often high as low. MgO's was about 3 eV too low, and that of an oxide of Al and Ti 1.5 eV too high. So a change in the barrier for electrons between insulators was no better than predicting none. "}, "run_times": ["r²SCAN and HSE06 on the channel's crystal in our DFT code (8 atoms): 8 s on 16 vCPUs (Intel Xeon).", "melt, quench and vibrations of the glass with PET-MAD, 6 runs (118 atoms): 2,722 to 3,165 s each on 4 vCPUs (AMD EPYC).", "r²SCAN relaxation of the glass in our DFT code, 6 runs (118 atoms): 154 to 590 s each on 16 vCPUs (AMD EPYC, Intel Xeon).", "levels of the glass in our DFT code, once with HSE06 and twice with dielectric-dependent PBE0, 6 runs (118 atoms): 252 to 727 s each on 16 vCPUs (AMD EPYC).", "melt and quench of the insulator on the channel with PET-MAD, 10 runs (292 atoms): 660 to 3,371 s each on 16 vCPUs (AMD EPYC, Intel Xeon).", "r²SCAN relaxation of the stack in our DFT code, 10 runs (388 atoms): 188 to 518 s each on 16 vCPUs (AMD EPYC, Intel Xeon)."]}